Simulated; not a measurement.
{"formula": "Ir3Ge2", "space_group": "Cmcm", "property": "Bader charges", "method": {"name": "r²SCAN, with Bader's analysis of the density", "program": "our DFT code", "known_error": "In our tests on over 100 crystals, our DFT code's and VASP's mean charges of an element differed by 0.01 e in the median, and by about 0.3 e at most, in perchlorates, where our DFT code's match a calculation with all the electrons."}, "notes": ["Sites are numbered by element in the order of the structure's list, and are given only where an element's atoms differ by 0.05 e or more.", "A Bader charge is not an oxidation state: in a salt it's usually smaller, and in an alloy it also counts how the atoms share the space.", "Our own script averages the atoms' charges, and gives any maximum of the density on a bond between two like atoms of a non-metal or metalloid to those atoms.", "Electrons between the atoms, as in an electride, count as an atom's unless the density has a maximum there.", "The values leave out spin–orbit coupling."], "values": {"mean_charges_e": {"Ir": -0.44, "Ge": 0.67}, "charges_of_unlike_sites_e": {"Ir1": -0.49, "Ir2": -0.42, "Ge1": 0.72, "Ge2": 0.61}, "mean_basin_volumes_Å3": {"Ir": 17.3, "Ge": 11.3}}, "structure": {"cell": {"a": 3.032, "b": 12.616, "c": 7.791}, "sites": [["Ir", "4c", 0, 0.4633, 0.25], ["Ir", "8f", 0, 0.3442, 0.5642], ["Ge", "4a", 0, 0, 0], ["Ge", "4c", 0, 0.2689, 0.25]], "relaxed_in": "r²SCAN", "starting_structure": "a calculated one from the Alexandria database"}, "ground_state": {"method": "r²SCAN", "program": "our DFT code", "energy_above_hull_meV_per_atom": 82, "magnetic_order": "none"}, "run_times": {"this_property": ["Our DFT code, r²SCAN single point with Bader charges (10 atoms, 640 k-points): 42 s on 4 vCPUs (AMD EPYC)."]}}